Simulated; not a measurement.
{"formula": "Na3Cu3P2", "space_group": "R-3m", "property": "orbital make-up of the electronic states", "method": {"name": "r²SCAN, with Löwdin's projections of the states", "program": "our DFT code", "known_error": "In our tests on 61 crystals, our DFT code and VASP agreed within 0.05 eV on a centre and 1 point on a share nine times in ten, but another choice of orbitals often changes a share by 10 to 60% of itself, and typically moves a centre by 0.1 eV, or by 0.3 for an early metal's d and 0.7 for a metal's p."}, "notes": ["Our DFT code projects the states on free atoms' orbitals, made orthogonal by Löwdin's method, and our own script averages over energy, so counts and shares are approximate.", "A shell's centre is the mean energy of the middle 80% of its filled states, over all its element's atoms, and its marks are the means around their 10% and 90% points. Its count includes its share of the bonds, so a formally empty shell has one too.", "Energies are from the valence-band top, and states are counted down to −12 eV, or −17 for P 3p. A shell may have gaps between its marks, so its centre is a mean and needn't be a level. Weight in a distant band can pull a mark far out, and the centre too.", "The shares of the highest filled and the lowest empty state are means over any states that are degenerate with them. Those within 0.3 eV can differ, since a flatter band nearby can outweigh that state."], "caution": "Some of these results are doubtful; see the notes after them.", "structure": {"cell": {"a": 5.162, "c": 19.011}, "sites": [["Na", "3a", 0, 0, 0], ["Na", "6c", 0, 0, 0.4075], ["Cu", "9d", 0.5, 0, 0.5], ["P", "6c", 0, 0, 0.2547]], "relaxed_in": "r²SCAN", "starting_structure": "a calculated one, made by putting other elements into a structure from the Materials Project or the Crystallography Open Database and relaxing it with the learned potential PET-OMat"}, "values": {"filled_shells": {"Cu 3d": {"electrons_per_atom": 9.8, "centre_eV": -2.85, "lower_mark_eV": -4.1, "upper_mark_eV": -1.7}, "P 3p": {"electrons_per_atom": 4.5, "centre_eV": -2.69, "lower_mark_eV": -4.8, "upper_mark_eV": -0.8}}, "shares_within_0.3_eV_of_the_valence_band_top_percent": {"P 3p": 45, "Cu 3d": 41, "the rest": 14}, "shares_within_0.3_eV_of_the_conduction_band_bottom_percent": {"P 3p": 9, "Cu 3d": 4, "the rest": 87}, "shares_of_the_highest_filled_state_percent": {"P 3p": 46, "Cu 3d": 42, "the rest": 12}, "shares_of_the_lowest_empty_state_percent": {"P 3p": 12, "the rest": 88}}, "ground_state": {"method": "r²SCAN", "program": "our DFT code", "energy_above_hull_meV_per_atom": 0, "magnetic_order": "none"}, "notes_on_the_results": {"notes": ["The rest of the states lies in shells that aren't named, such as most elements' outer s, or in no orbital, as between the atoms. At the conduction-band bottom it is so large that the named shells are a poor description. Most metals' empty p shells aren't projected on, so their neighbours' counts and shares take in part of that weight.", "The remaining notes are on the crystal's structure and ground state.", "At its size, the gap in r²SCAN is typically 20 to 40% too narrow, by our tests, and can be under half the real one."]}, "run_times": {"this_property": ["Our DFT code, r²SCAN single point with density of states (8 atoms, 7×7×7 k-mesh, 13×13×13 k-mesh for the density of states): 16 s on 16 vCPUs (Intel Xeon)."]}}